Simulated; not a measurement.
{"formula": "Ca3Rh4In4", "space_group": "I-43m", "property": "orbital make-up of the electronic states", "method": {"name": "r²SCAN, with Löwdin's projections of the states", "program": "our DFT code", "known_error": "In our tests on 61 crystals, our DFT code and VASP agreed within 0.05 eV on a centre and 1 point on a share nine times in ten, but another choice of orbitals often changes a share by 10 to 60% of itself, and typically moves a centre by 0.1 eV, or by 0.3 for an early metal's d and 0.7 for a metal's p."}, "notes": ["Our DFT code projects the states on free atoms' orbitals, made orthogonal by Löwdin's method, and our own script averages over energy, so counts and shares are approximate.", "A shell's centre is the mean energy of the middle 80% of its filled states, over all its element's atoms, and its marks are the means around their 10% and 90% points. Its count includes its share of the bonds, so a formally empty shell has one too.", "Energies are from the Fermi level, and states are counted down to −12 eV, or −17 for In 5s and In 5p. A shell may have gaps between its marks, so its centre is a mean and needn't be a level. Weight in a distant band can pull a mark far out, and the centre too.", "Densities of states are of both spins, and are converged to about 5%, except beside narrow peaks and in dips. Those at the Fermi level are averaged over about 0.1 eV, so beside a steep edge they take in its tail.", "The rest of the states lies in shells that aren't named, such as most elements' outer s, or in no orbital, as between the atoms. Most metals' empty p shells aren't projected on, so their neighbours' counts and shares take in part of that weight.", "The empty d shell of Ca is projected on for the shares, and not for the counts.", "The d shell of Ca is wide enough to take in part of the neighbours' states, so its weight at the Fermi level can be too high.", "These states are calculated without spin–orbit coupling, which would split In 5p."], "structure": {"cell": {"a": 8.008}, "sites": [["Ca", "6b", 0, 0.5, 0.5], ["Rh", "8c", 0.1203, 0.1203, 0.1203], ["In", "8c", 0.3032, 0.3032, 0.3032]], "relaxed_in": "r²SCAN", "starting_structure": "a calculated one from the Alexandria database"}, "values": {"filled_shells": {"Rh 4d": {"electrons_per_atom": 8.5, "centre_eV": -2.25, "lower_mark_eV": -4.1, "upper_mark_eV": -0.9}, "In 5s": {"electrons_per_atom": 1.4, "centre_eV": -5.71, "lower_mark_eV": -7.1, "upper_mark_eV": -2.1}, "In 5p": {"electrons_per_atom": 2.4, "centre_eV": -2.29, "lower_mark_eV": -4.4, "upper_mark_eV": -0.4}}, "states_at_the_fermi_level_per_eV_per_atom": 0.45, "mean_states_per_eV_per_atom_in_ranges_from_the_fermi_level": {"−1.5 to 0 eV": 0.79, "−0.3 to 0 eV": 0.63, "0 to 0.3 eV": 0.55, "0 to 1.5 eV": 0.53}, "shares_at_the_fermi_level_percent": {"Rh 4d": 42, "In 5p": 33, "Ca 3d": 13, "In 5s": 4, "the rest": 8}, "states_at_the_fermi_level_per_eV_per_atom_of_its_element": {"Ca 3d": 0.22, "Rh 4d": 0.52, "In 5s": 0.044, "In 5p": 0.41}}, "ground_state": {"method": "r²SCAN", "program": "our DFT code", "energy_above_hull_meV_per_atom": 67, "magnetic_order": "none"}, "notes_on_the_results": {"notes": ["Within 1.5 eV of the Fermi level the density of states, per eV and atom and averaged over about 0.1 eV, is highest (1.60) at the lower end of that range. Within 1.5 eV of the Fermi level it is lowest (0.18) at −0.70 eV."]}, "run_times": {"this_property": ["Our DFT code, r²SCAN single point with density of states, 2 runs (11 atoms, 7×7×7 k-mesh, 12×12×12 k-mesh for the density of states): 23 to 28 s each on 16 vCPUs.", "Of these, the runs added for the analysis of the shells (methods run: r²SCAN) used 6.1 vCPU-minutes.", "Of these, the runs added for the analysis of the Fermi level (methods run: r²SCAN) used 7.5 vCPU-minutes.", "A calculation may also rest on runs that weren't added for it."]}}